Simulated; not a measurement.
{"formula": "Au2ZnBi", "space_group": "P2_1/m", "property": "electric field gradients and quadrupole couplings", "method": {"name": "r²SCAN", "program": "dft", "known_error": "These runs use's own PAW data, which differ from the ground state's."}, "notes": ["Spin–orbit coupling is left out, which can move the gradients at and beside Au and Bi. In our tests it moved some heavy elements' by next to nothing, and Bi's in Bi₂Se₃ by over half."], "caution": "Some of these results are doubtful; see the notes after them.", "values": {"sites": {"Au1": {"Vzz_1e21_V_per_m2": 3.78, "asymmetry": 0.03, "isotope": "197Au", "quadrupole_coupling_size_MHz": 50.0, "highest_NQR_line_MHz": 25.0}, "Au2": {"Vzz_1e21_V_per_m2": 7.37, "asymmetry": 0.52, "isotope": "197Au", "quadrupole_coupling_size_MHz": 97.5, "highest_NQR_line_MHz": 50.9}, "Zn": {"Vzz_1e21_V_per_m2": 2.98, "asymmetry": 0.93, "isotope": "67Zn", "quadrupole_coupling_size_MHz": 8.8, "highest_NQR_line_MHz": 2.36}, "Bi": {"Vzz_1e21_V_per_m2": 17.4, "asymmetry": 0.27, "Vzz_axis": "at 62° to its shortest bond (to Au)", "isotope": "209Bi", "quadrupole_coupling_size_MHz": 178, "highest_NQR_line_MHz": 29.5}}}, "structure": {"cell": {"a": 5.567, "b": 4.324, "c": 7.201, "beta": 109.84}, "sites": [["Au", "2e", 0.1645, 0.25, 0.2383], ["Au", "2e", 0.2029, 0.25, 0.8439], ["Zn", "2e", 0.7011, 0.25, 0.9232], ["Bi", "2e", 0.7149, 0.25, 0.4166]], "relaxed_in": "r²SCAN", "starting_structure": "a calculated one from the Alexandria database"}, "ground_state": {"method": "r²SCAN", "program": "dft", "energy_above_hull_meV_per_atom": 47, "magnetic_order": "none"}, "notes_on_the_results": {"notes": ["The gradients are for atoms at rest. Vzz is the tensor's principal value of largest size. A coupling is the size of eQVzz/h, for the isotope's tabulated quadrupole moment Q (Stone, IAEA, INDC(NDS)-0833, 2021, and for Bi arXiv:2503.19488). A site's number counts its element's sites in the structure's order.", "By Löwdin's projections in the DFT code, Bi's p orbital along the axis of Vzz holds 1.13 electrons, and the two across it 1.12 each on average. These counts move charge from anions to cations, so they compare only between sites with like neighbours, and to about 0.03 electron. In our tests an imbalance of under 0.2 electron followed the gradient poorly.", "The gradient at Au1 and Au2 is less sure than the known error says. Those of linear gold(I) were 11 to 38% too small, and those of square-planar gold(III) up to 1.9 mm/s off, most of all where the measured one is near zero.", "At Au1, Au2 and Zn, a coarser mesh of k-points may change the gradient by up to a quarter, or by 0.04 × 10²¹ V/m² where it is small.", "Where the asymmetry is near 1, Vzz's sign and axis say little."]}, "run_times": {"this_property": ["r²SCAN single point with electric field gradients (8 atoms, 2,288 k-points): 36 s on 16 vCPUs (Intel Xeon).", "r²SCAN single point with electric field gradients on a coarser k-mesh as a check (8 atoms, 1,080 k-points): 37 s on 4 vCPUs (Intel Xeon).", "r²SCAN single point (8 atoms, 560 k-points): 15 s on 16 vCPUs (AMD EPYC).", "Together these used 16 vCPU-minutes."]}}